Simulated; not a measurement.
{"material": "amorphous SiO₂/largely crystalline HfO₂ with an oxide layer of 75% Ge and 25% Pr", "family": "dipole layers between amorphous silica and largely crystalline hafnia", "design": {"dopant": "Ge", "codopant": "Pr", "share": 25}, "added_cations_1e14_per_cm2": {"Ge": 5.44, "Pr": 1.81}, "method": "Learned potentials made this structure. NEP89 quenched the two films, and PET-MAD relaxed them, and then, with every mass set to 25 u, melted the middle of the stack at 5000 K, held it at 3200 K for 4.5 ps, cooled it to 1400 K in 9 ps and then to 100 K, and relaxed it. r²SCAN in our DFT code at 500 eV (PAW, Γ point, dipole correction) then relaxed it for up to 12 steps, towards 0.12 eV/Å. Atoms tagged 0 stayed where the potentials put them, and those tagged 2 moved as one body. The undoped stacks' and crystalline oxides' values were calculated beforehand in our DFT code, with the same PAW files. A threshold shift is the vacuum step of a blank, which is the same stack with a layer of HfO₂, less this stack's. The learned potential is poor for open 4f shells, so it melted La in place of Pr, and only the DFT relaxation tells the two apart. There Pr is trivalent, with its 4f electrons held in the core, so their levels are left out of the gap.", "check_against_measurements": "This method missed its check: for six elements, differences between mean shifts were 0.32 V off, where 0.25 was allowed and predicting no change gives 0.44. That supports a large change's direction, and not its size. The other quantities are unchecked. No measured shift was compared for Ge. No measured shift was compared for Pr.", "limits": "There is no silicon channel, gate metal or fixed charge, and the layer was put at the interface by hand. The potentials have no explicit long-range electrostatics. PET-MAD's energies favour large dipoles more than r²SCAN's do, so it probably exaggerates differences between layers. The slab's free faces can set its gap. The melt's height is fixed by an assumed volume for each oxide, which the added thickness mostly repeats.", "note": "This is one small glass. Its step scatters from glass to glass by 0.6 to 1.2 V, depending on the layer, so only the mean of many is a prediction. A state's shares are as our DFT code divides it among the atoms, and another division would give other shares.", "caution": "Some of these results are doubtful; see the notes after them.", "zero_of_the_shifts": "The blank only adds HfO₂ to HfO₂, which should shift nothing, yet its vacuum step lies 0.26 ± 0.05 V from that of the stack with no layer, for an unknown cause. So the zero of these shifts is unsure by about that much, and those from the blank were mostly more negative than the measured ones. This layer's mean shift is negative from the blank and positive from the stack with no layer, so the calculation doesn't show which way it moves a threshold.", "threshold_shift_of_all_cells_V": {"mean": -0.194, "standard_error": 0.071, "cells": 126, "mean_from_the_stack_with_no_layer": 0.079}, "r2SCAN": {"vacuum_step_hafnia_less_silica_eV": -1.576, "slab_gap_eV": 4.301, "highest_filled_state_shares": {"O": 0.95, "Si": 0.0, "Hf": 0.05, "Ge": 0.0, "Pr": 0.0}, "lowest_empty_state_shares": {"O": 0.6, "Si": 0.06, "Hf": 0.08, "Ge": 0.23, "Pr": 0.02}, "threshold_shift_V": 0.21, "largest_force_left_eV_per_angstrom": 0.101, "dopants": {"Ge": {"effective_coordination_number": 4.17, "oxygen_bond_angstrom": 1.776, "share_of_its_oxygens_on_Si": 0.41, "share_of_its_oxygens_on_Hf": 0.45}, "Pr": {"effective_coordination_number": 6.43, "oxygen_bond_angstrom": 2.476, "share_of_its_oxygens_on_Si": 0.14, "share_of_its_oxygens_on_Hf": 0.86}}, "Si_O_Si_bridges": 42, "oxygens_on_one_Si": 12, "O_O_bonds": 0}, "structure_from_the_learned_potentials": {"cell_angstrom": [10.5, 10.5, 29.0], "elements": "O O O O O Si Si O Si Si Si Si O O O O O O Si O O O Si O Si Si O Si Si O O O O O O Si O O O O Si O O O O Si Si Si O O O Si Si Si O O O O O O O Si O O O Si O O Si Si O O Hf O O O Hf Hf O O O O Hf O O Hf O O Hf O Hf O O O Hf O O O O O Hf Hf O O O O O O O Hf O O O O O O O Hf Hf Hf Hf O O O O O Hf O O Hf Hf O O Hf Hf O O Hf Hf O Hf Hf O O O O O O Ge Ge O O O Ge Pr O O O O O O Ge Ge O O Pr Ge", "tags": "00011101110100101100001110110011101000110001010010101100001001111000111112211211212111211122221112222112222221121112112221112222221211211211122111111111111111111111111", "positions_angstrom": [[0.65, 7.372, 8.52], [7.923, 1.244, 8.749], [8.606, 9.774, 5.736], [2.861, 2.122, 15.813], [2.593, 9.866, 10.763], [7.567, 7.066, 9.91], [7.054, 9.508, 6.178], [6.822, 8.446, 10.316], [8.181, 2.827, 9.082], [8.59, 8.086, 13.95], [3.577, 5.791, 7.111], [3.124, 8.498, 11.496], [9.646, 9.429, 8.044], [1.666, 3.479, 5.184], [9.117, 7.437, 10.01], [0.365, 2.667, 7.282], [0.422, 3.646, 12.178], [4.875, 5.016, 10.485], [6.63, 6.561, 6.914], [2.725, 1.775, 6.805], [2.504, 6.864, 6.512], [7.392, 6.573, 8.358], [1.862, 4.305, 12.438], [0.642, 1.295, 11.118], [6.345, 4.47, 10.962], [6.426, 0.661, 8.486], [5.677, 0.286, 9.879], [10.153, 2.566, 11.275], [10.016, 9.482, 6.476], [9.395, 3.806, 5.411], [9.609, 3.033, 9.823], [7.25, 5.832, 10.917], [4.697, 8.82, 11.605], [0.58, 0.2, 6.292], [6.496, 10.406, 12.337], [1.262, 1.297, 7.295], [8.175, 3.65, 7.724], [7.003, 2.709, 5.485], [6.895, 3.392, 9.889], [2.45, 4.537, 10.964], [0.353, 3.848, 6.135], [1.536, 0.612, 8.724], [5.041, 6.431, 7.203], [9.042, 9.636, 13.645], [3.737, 4.37, 6.365], [7.9, 3.182, 13.24], [5.783, 1.675, 5.794], [3.136, 2.977, 5.8], [8.784, 2.38, 12.118], [4.432, 2.27, 5.067], [8.688, 7.285, 15.436], [7.929, 3.869, 6.138], [3.36, 5.574, 10.129], [1.249, 0.079, 10.232], [6.676, 9.743, 7.751], [6.801, 7.912, 6.009], [5.627, 1.62, 7.429], [6.175, 0.134, 5.352], [6.536, 3.654, 12.391], [0.434, 5.36, 6.752], [0.163, 8.031, 6.059], [10.118, 8.396, 9.217], [0.183, 9.379, 10.344], [2.815, 3.391, 13.392], [0.973, 7.687, 15.194], [0.928, 6.899, 6.965], [2.892, 5.455, 8.542], [7.207, 5.324, 6.027], [5.942, 9.625, 10.998], [3.298, 3.443, 14.951], [3.071, 7.105, 10.62], [9.311, 10.304, 16.099], [0.195, 4.167, 17.031], [1.516, 0.148, 21.92], [10.26, 8.254, 23.93], [6.877, 4.213, 19.315], [6.586, 7.88, 18.732], [3.263, 1.565, 22.404], [1.825, 3.896, 18.178], [10.218, 1.435, 20.315], [6.765, 0.195, 23.875], [0.082, 2.334, 16.511], [10.261, 6.814, 22.407], [4.495, 9.482, 14.396], [3.248, 1.108, 20.2], [8.557, 5.444, 19.75], [5.012, 7.928, 22.116], [1.859, 8.96, 18.951], [1.251, 0.183, 19.683], [1.875, 9.975, 16.118], [5.013, 9.401, 23.505], [8.524, 5.4, 21.921], [3.262, 0.196, 23.876], [8.509, 7.926, 22.119], [3.276, 2.562, 18.587], [4.695, 8.983, 18.913], [1.476, 6.45, 18.093], [6.759, 8.254, 23.933], [5.012, 2.679, 22.113], [6.764, 5.444, 23.876], [5.013, 4.151, 23.504], [1.465, 5.24, 19.752], [7.08, 8.77, 17.047], [10.265, 5.445, 23.88], [3.263, 5.446, 23.878], [3.263, 8.256, 23.931], [8.524, 0.148, 21.921], [1.515, 5.398, 21.921], [10.265, 0.194, 23.878], [4.556, 5.51, 16.337], [10.081, 4.348, 19.021], [8.513, 2.677, 22.118], [3.225, 6.527, 20.145], [8.411, 6.918, 18.427], [2.707, 4.781, 15.683], [1.512, 7.926, 22.12], [6.662, 0.254, 15.211], [3.205, 7.658, 18.416], [3.261, 6.816, 22.406], [6.76, 6.815, 22.407], [1.513, 9.401, 23.506], [4.594, 4.102, 17.851], [10.294, 5.293, 15.338], [1.79, 1.19, 18.055], [5.017, 0.152, 21.92], [10.264, 3.004, 23.928], [8.513, 9.4, 23.506], [6.761, 3.005, 23.929], [1.515, 2.677, 22.116], [1.515, 4.15, 23.505], [8.48, 0.453, 19.794], [3.265, 3.004, 23.93], [6.66, 6.563, 20.337], [5.083, 5.065, 19.784], [6.762, 1.567, 22.405], [10.334, 6.466, 20.35], [8.586, 4.404, 16.876], [8.516, 4.15, 23.505], [2.77, 8.684, 14.907], [6.754, 1.475, 20.34], [5.205, 0.243, 19.78], [10.264, 1.563, 22.404], [5.014, 5.401, 21.919], [3.406, 3.898, 20.13], [6.498, 5.63, 15.956], [7.021, 9.487, 19.828], [6.972, 8.115, 13.738], [7.73, 1.0, 17.882], [0.399, 6.444, 14.132], [9.416, 0.653, 14.493], [2.454, 8.351, 12.947], [5.059, 6.485, 18.239], [3.6, 7.412, 16.322], [8.234, 5.492, 15.501], [6.619, 3.011, 17.16], [9.923, 9.797, 18.98], [1.62, 5.734, 13.148], [8.211, 4.593, 13.972], [4.97, 1.468, 18.217], [9.6, 7.11, 13.111], [8.245, 2.056, 14.463], [7.617, 10.312, 16.602], [1.38, 1.173, 16.1], [0.6, 1.024, 14.385], [4.886, 3.689, 15.212], [10.327, 8.113, 17.442], [6.112, 9.668, 13.896]]}, "structure_after_r2SCAN": {"cell_angstrom": [10.5, 10.5, 29.0], "elements": "O O O O O Si Si O Si Si Si Si O O O O O O Si O O O Si O Si Si O Si Si O O O O O O Si O O O O Si O O O O Si Si Si O O O Si Si Si O O O O O O O Si O O O Si O O Si Si O O Hf O O O Hf Hf O O O O Hf O O Hf O O Hf O Hf O O O Hf O O O O O Hf Hf O O O O O O O Hf O O O O O O O Hf Hf Hf Hf O O O O O Hf O O Hf Hf O O Hf Hf O O Hf Hf O Hf Hf O O O O O O Ge Ge O O O Ge Pr O O O O O O Ge Ge O O Pr Ge", "tags": "00011101110100101100001110110011101000110001010010101100001001111000111112211211212111211122221112222112222221121112112221112222221211211211122111111111111111111111111", "positions_angstrom": [[0.65, 7.372, 8.52], [7.923, 1.244, 8.749], [8.606, 9.774, 5.736], [2.636, 2.435, 15.87], [2.601, 9.944, 10.764], [7.556, 7.092, 9.901], [7.054, 9.508, 6.178], [6.8, 8.466, 10.316], [8.141, 2.835, 9.079], [8.446, 8.287, 13.876], [3.577, 5.791, 7.111], [3.094, 8.549, 11.464], [9.646, 9.429, 8.044], [1.666, 3.479, 5.184], [9.102, 7.47, 10.008], [0.365, 2.667, 7.282], [0.346, 3.708, 12.137], [4.838, 5.071, 10.463], [6.63, 6.561, 6.914], [2.725, 1.775, 6.805], [2.504, 6.864, 6.512], [7.392, 6.573, 8.358], [1.743, 4.431, 12.405], [0.582, 1.314, 11.115], [6.3, 4.509, 10.919], [6.426, 0.661, 8.486], [5.611, 0.284, 9.827], [10.097, 2.585, 11.288], [10.016, 9.482, 6.476], [9.395, 3.806, 5.411], [9.547, 3.052, 9.844], [7.232, 5.85, 10.895], [4.673, 8.838, 11.607], [0.58, 0.2, 6.292], [6.406, 10.532, 12.248], [1.262, 1.297, 7.295], [8.175, 3.65, 7.724], [7.003, 2.709, 5.485], [6.843, 3.409, 9.86], [2.394, 4.637, 10.962], [0.353, 3.848, 6.135], [1.536, 0.612, 8.724], [5.041, 6.431, 7.203], [8.911, 9.832, 13.573], [3.737, 4.37, 6.365], [7.816, 3.305, 13.218], [5.783, 1.675, 5.794], [3.136, 2.977, 5.8], [8.744, 2.419, 12.176], [4.432, 2.27, 5.067], [8.523, 7.497, 15.37], [7.929, 3.869, 6.138], [3.33, 5.631, 10.117], [1.235, 0.112, 10.236], [6.676, 9.743, 7.751], [6.801, 7.912, 6.009], [5.627, 1.62, 7.429], [6.175, 0.134, 5.352], [6.46, 3.698, 12.348], [0.434, 5.36, 6.752], [0.163, 8.031, 6.059], [10.127, 8.403, 9.218], [0.21, 9.377, 10.343], [2.702, 3.53, 13.366], [0.793, 7.916, 15.1], [0.928, 6.899, 6.965], [2.892, 5.455, 8.542], [7.207, 5.324, 6.027], [5.898, 9.652, 10.961], [3.18, 3.655, 14.911], [3.054, 7.175, 10.563], [9.12, 10.476, 16.033], [-0.097, 4.357, 16.947], [1.241, 0.39, 21.791], [9.986, 8.495, 23.801], [6.616, 4.461, 19.19], [6.326, 8.139, 18.614], [2.989, 1.807, 22.275], [1.555, 4.151, 18.049], [9.946, 1.684, 20.189], [6.49, 0.437, 23.746], [-0.171, 2.534, 16.4], [9.987, 7.055, 22.278], [4.324, 9.693, 14.289], [2.976, 1.359, 20.073], [8.285, 5.692, 19.626], [4.737, 8.17, 21.988], [1.581, 9.206, 18.811], [0.971, 0.412, 19.577], [1.734, 10.226, 16.013], [4.738, 9.643, 23.376], [8.249, 5.641, 21.792], [2.988, 0.438, 23.747], [8.235, 8.167, 21.99], [3.011, 2.808, 18.44], [4.429, 9.229, 18.804], [1.22, 6.697, 17.965], [6.484, 8.496, 23.804], [4.738, 2.921, 21.984], [6.489, 5.686, 23.747], [4.738, 4.393, 23.375], [1.195, 5.492, 19.622], [6.827, 9.017, 16.929], [9.991, 5.686, 23.751], [2.988, 5.688, 23.749], [2.989, 8.497, 23.802], [8.249, 0.39, 21.792], [1.24, 5.64, 21.792], [9.99, 0.435, 23.749], [4.386, 5.791, 16.237], [9.816, 4.576, 18.938], [8.238, 2.918, 21.989], [2.965, 6.783, 20.022], [8.157, 7.174, 18.31], [2.626, 5.07, 15.506], [1.237, 8.168, 21.991], [6.481, 0.461, 15.076], [2.942, 7.916, 18.3], [2.986, 7.058, 22.276], [6.486, 7.057, 22.278], [1.238, 9.643, 23.377], [4.344, 4.364, 17.748], [10.13, 5.507, 15.27], [1.511, 1.42, 17.957], [4.743, 0.394, 21.791], [9.99, 3.246, 23.799], [8.238, 9.642, 23.377], [6.486, 3.247, 23.8], [1.241, 2.918, 21.987], [1.24, 4.392, 23.376], [8.214, 0.704, 19.667], [2.99, 3.246, 23.801], [6.398, 6.81, 20.209], [4.818, 5.301, 19.66], [6.487, 1.808, 22.276], [10.067, 6.716, 20.219], [8.322, 4.649, 16.789], [8.241, 4.392, 23.376], [2.596, 8.91, 14.816], [6.484, 1.722, 20.211], [4.931, 0.494, 19.656], [9.989, 1.805, 22.275], [4.739, 5.643, 21.79], [3.134, 4.141, 20.0], [6.298, 5.896, 15.777], [6.749, 9.745, 19.7], [6.831, 8.299, 13.66], [7.486, 1.258, 17.742], [0.254, 6.639, 14.055], [9.26, 0.843, 14.434], [2.372, 8.393, 12.886], [4.813, 6.735, 18.123], [3.401, 7.669, 16.228], [8.033, 5.712, 15.385], [6.342, 3.245, 17.048], [9.645, 10.019, 18.893], [1.425, 5.867, 13.062], [8.088, 4.762, 13.883], [4.713, 1.719, 18.096], [9.448, 7.3, 13.044], [8.087, 2.242, 14.484], [7.408, 10.546, 16.485], [1.174, 1.402, 16.04], [0.441, 1.23, 14.312], [4.768, 3.818, 15.202], [10.067, 8.323, 17.34], [5.947, 9.839, 13.799]]}, "notes_on_the_results": {"known_limit": "Where our DFT code holds a lanthanide's 4f shell in the core, it uses pslibrary's PAW files with an added f projector. That projector was set by agreement with VASP, so a repeat in VASP isn't wholly independent. "}, "run_times": ["melt and quench of 2 cells with the learned potential PET-MAD, 64 runs (167 atoms): 2,354 to 7,652 s each on 4 vCPUs (AMD EPYC, Intel Xeon).", "r²SCAN relaxation in our DFT code, 128 runs (167 atoms): 115 to 1,089 s each on 16 vCPUs (AMD EPYC, Intel Xeon).", "HSE06 single point in our DFT code, 4 runs (167 atoms): 449 to 905 s each on 16 vCPUs (AMD EPYC, Intel Xeon)."]}